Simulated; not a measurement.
{"formula": "Ag2MgScF7", "space_group": "Imm2", "property": "lattice thermal conductivity", "of": {"temperature_K": 300}, "method": {"name": "harmonic phonons by finite displacements in r²SCAN", "program": "Our DFT code for the forces and phonopy 4.13 for the interpolation, with our own scripts for the force constants and sums", "known_error": "In our tests of r²SCAN, 11 of 136 crystals with a measured structure had an imaginary mode, and in 7 crystals whose lowest mode was at 20i to 73i cm⁻¹, VASP's lay within 9 cm⁻¹ of it."}, "notes": ["Wavevectors q are in the reciprocal axes of the conventional cell. After ≡ comes the shortest equivalent one.", "The remaining notes are on the crystal's structure and ground state.", "r²SCAN puts Cu's and Ag's filled d levels too high, so such a compound's gap is typically 1 to 2 eV too narrow, and can close."], "values": {"conductivity_W_per_m_K": null}, "structure": {"cell": {"a": 7.408, "b": 10.487, "c": 7.779}, "sites": [["Ag", "4c", 0.2431, 0, 0], ["Ag", "4d", 0, 0.2632, 0.2132], ["Mg", "4c", 0.2483, 0, 0.4644], ["Sc", "4d", 0, 0.2482, 0.7166], ["F", "2a", 0, 0, 0.3841], ["F", "2b", 0, 0.5, 0.0402], ["F", "4d", 0, 0.1535, 0.9452], ["F", "4d", 0, 0.349, 0.4921], ["F", "8e", 0.1983, 0.1325, 0.6393], ["F", "8e", 0.1995, 0.3674, 0.7884]], "relaxed_in": "r²SCAN", "starting_structure": "a calculated one from the Materials Cloud three-dimensional crystals database, as copied in the data set Massive Atomic Diversity"}, "ground_state": {"method": "r²SCAN", "program": "our DFT code", "energy_above_hull_meV_per_atom": 8, "magnetic_order": "none"}, "notes_on_the_results": {"notes": ["No conductivity was calculated, since the Boltzmann equation needs every phonon to be real.", "There are imaginary modes at 2 of the 5 wavevectors that were calculated. The lowest calculated mode is 30i cm⁻¹ at the zone-boundary point q = (0, 0, 1) ≡ (0, 1, 0). It has 76% of its kinetic energy on Ag and 22% on F, and moves the atoms mostly along b. So the crystal would distort at 0 K, unless zero-point motion prevents it. Heat can make such a structure stable, which harmonic phonons can't show."]}, "run_times": {"this_property": ["Our DFT code, r²SCAN single point (22 atoms, 4×4×4 k-mesh): 34 s on 4 vCPUs (AMD EPYC).", "Our DFT code, r²SCAN single point, 169 runs: from 11 s (22 atoms, 4×4×4 k-mesh) to 43 s (44 atoms, 32 k-points) on 16 vCPUs (AMD EPYC), summing to 82 min.", "Our DFT code, r²SCAN DFPT permittivity and Born charges with their ground state (22 atoms, 48 k-points, further k-points of its own for the field's response): 46 s on 16 vCPUs (AMD EPYC).", "phonopy, phonon spectrum and thermal properties from given force constants (22 atoms): 20 s on 4 vCPUs (Intel Xeon).", "phonopy, phonon density of states from given force constants (22 atoms): 8 s on 4 vCPUs (Intel Xeon).", "Together these used 22 vCPU-hours."]}}